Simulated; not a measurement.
{"formula": "Ca2MnO4", "space_group": "Cmce", "property": "magnetic ordering temperature, exchange couplings and magnons", "method": {"name": "r²SCAN linear response, with a classical Monte Carlo", "program": "The DFT code and UppASD 6.0.2"}, "notes": ["These values belong to the calculated collinear order, which may well not be the real one, and another order would have others.", "The spins are turned slightly, with all the electrons free to relax, and the energy is mapped on E = −Σ J e·e over pairs of unit vectors, so a positive J favours parallel spins.", "The magnons are from linear spin-wave theory without anisotropy.", "The response leaves out the U with which the crystal was relaxed.", "The Curie–Weiss temperature is much rougher than an ordering temperature, and can have the wrong sign where couplings compete.", "A coupling's neighbours are the number of such pairs that an atom of its first site has, on average.", "With the same couplings, quantum spins S would have mean-field and Curie–Weiss temperatures (S + 1)/S times as large as these classical ones.", "The remaining notes are on the crystal's structure and ground state.", "In our tests on oxides, the gap in r²SCAN with a U missed measured ones by 0.5 eV on average, and was about as often too wide as too narrow.", "r²SCAN+U can choose the wrong magnetic order, or give one to a crystal that really has none."], "caution": "Some of these results are doubtful; see the notes after them.", "structure": {"cell": {"a": 12.068, "b": 5.169, "c": 5.169}, "sites": [["Ca", "8d", 0.3514, 0, 0], ["Mn", "4a", 0, 0, 0], ["O", "8d", 0.161, 0, 0], ["O", "8f", 0, 0.2053, 0.2947]], "relaxed_in": "r²SCAN+U (U = 1.7 eV on Mn)", "starting_structure": "a calculated one from the Open Quantum Materials Database"}, "values": {"neel_temperature_K": 74, "mean_field_temperature_K": 172, "curie_weiss_temperature_K": -204, "model_keeps_the_order": true, "magnon_bandwidth_meV": 32, "fastest_magnon_speed_km_per_s": 13, "slowest_magnon_speed_km_per_s": 0.72, "mean_spins_with_what_they_induce_μB": {"Mn": 2.94}, "chief_couplings": [{"pair": "Mn–Mn", "distance_Å": 3.66, "neighbours": 4, "spins": "opposed", "J_meV": -12.1}, {"pair": "Mn–Mn", "distance_Å": 5.17, "neighbours": 4, "spins": "parallel", "J_meV": -1.8}, {"pair": "Mn–Mn", "distance_Å": 6.56, "neighbours": 8, "spins": "half opposed", "J_meV": 0.05}, {"pair": "Mn–Mn", "distance_Å": 7.31, "neighbours": 4, "spins": "parallel", "J_meV": 0.7}]}, "measured": ["Measured on Ca2MnO4 (K2NiF4 type): Néel temperature 114 K (weak ferromagnetism appears at ordering).", "Measured on Ca2MnO4 (K2NiF4 type): Néel temperature 114 K.", "Measured on Ca2MnO4 (I41/acd): Néel temperature 114 K."], "ground_state": {"method": "r²SCAN+U", "program": "dft", "energy_above_hull_meV_per_atom": 0, "magnetic_order": "antiferromagnetic"}, "notes_on_the_results": {"notes": ["In this calculation it is an insulator.", "All of one atom's couplings add up to: Mn +44.4 meV. In such a sum each counts as positive where it favours this order. The model fades them out between 7 and 14 Å, and each sum is of the faded ones, though the chief couplings are given whole. In the model, parallel spins lie 49 meV per spin above this order, with the structure held.", "In the model this order is stable against every small turn, so no spiral, canting or other order lies lower.", "In one direction its order has next to no stiffness, since its layers or chains are hardly coupled or since couplings cancel, and a lone layer or chain of such spins never quite orders. So the Monte Carlo's figure is only an estimate: the temperature at which the order spreads across the finite sample that was simulated, or across one of its layers. Whether and where the real crystal orders would depend on its anisotropy and on quantum fluctuations, which are left out.", "The response is on a k-mesh of 162 points, with a smearing of 0.05 eV.", "For Cr, Mn, Fe and Ni, r²SCAN's couplings are usually too strong (judging by Alaei et al., arXiv:2504.15764). Classical spins order too low, which partly hides that in the temperature."]}, "run_times": {"this_property": ["r²SCAN single point (14 atoms, 120 k-points, spin-polarised, light settings): 16 s on 4 vCPUs (AMD EPYC).", "r²SCAN single point with exchange couplings (14 atoms, 162 k-points, spin-polarised): 3.4 min on 16 vCPUs (Intel Xeon).", "UppASD, classical Heisenberg Monte Carlo temperature scan with the model's ground state and spin waves (2 spins and 126 couplings per cell, supercells of some thousands of spins): 2.5 min on 2 vCPUs (AMD EPYC).", "Together these used 60 vCPU-minutes."]}}